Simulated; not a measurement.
{"step": "(CH3)3CN* → CH3C(CH2)(CH3)N* + H*", "face": "tetragonal MoSi₂(112)", "about": "Part of a network of reactions for the thermal atomic layer deposition of MoSi2 on itself. The slab was cut from the crystal at rev-vdW-DF2's lattice (a = 3.215, c = 7.867 Å), and is 8.3 Å thick, with its lowest 57% of atoms held and Si outermost. In rev-vdW-DF2 it had the lowest surface energy of 19 endings of 9 low-index faces that aren't polar, each in its smallest cell, at chemical potentials midway between those of the film's equilibria with its two neighbouring solids. In rev-vdW-DF2's tests of this slab with Cl, CO and an adatom, a finer k-mesh than the energies' moved an energy of adsorption by up to 0.02 eV (1.8%), a wider cell (where the site was the same) by 0.03 eV (2.3%), and more held layers by 0.09 eV (7.4%), where the percentages are of those energies' mean size. Its outer atoms shift off their symmetric places, in patterns that lie within 0.02 eV a cell of one another. The film is taken to be this form of the crystal, though it may grow in another, or be amorphous.", "method": "Plane-wave PAW DFT in our DFT code. rev-vdW-DF2 made the structures and vibrations, from starts that learned potentials proposed, and r²SCAN+rVV10, optB88-vdW and RPBE are single points on those structures. optB88-vdW is close kin to rev-vdW-DF2, so their agreement shows little, and RPBE has no dispersion, so it binds large fragments too weakly. A star marks what is adsorbed. Each fragment is alone in its cell on a clean face, where a film that grows is crowded and rough. Energies are electronic, with no zero-point energy unless they say so. The slab is Mo24Si60, with its lowest 48 atoms held, in a cell of 1.24 nm² by 25 Å, with a dipole correction. Its k-mesh is 2×2 shifted for structures and 3×3 for energies, which are extrapolated from a Gaussian smearing of 0.2 eV. Each energy had a search for lower electronic states. rev-vdW-DF2's also tested for a magnet, and the other methods have spin only where it found one. Wavenumbers are with the slab held still, so by the reduced mass the stretch of a bond to one of its atoms is too low, by up to about half where that atom is much the lighter. Reactants and products are each at their lowest found, and apart, from runs that aren't among those timed here. Atoms count as bonded within 1.22 times the sum of their covalent radii plus 0.1 Å, and hollows of different stacking aren't told apart.", "search": "The learned potential PET-MAD began 18 scans and 40 guesses with the bonds half made, and refined the lowest, which it also tried at 24 other places. Another learned potential climbed from 32 copies of the lowest tops. DFT tried 4 of the lowest paths, and a lower one may exist. Moves between sites and conformers are taken to be faster than the step. One calculator jumped between all these structures, which is the likely cause of any warning on its trajectory's energy.", "known_errors": ["Against 15 barriers of small molecules on Ru, Rh, Ir and NiAl, derived from measurements (three are those of functionals that match molecular beams, one of them RPBE), the mean absolute error was 0.41 eV (46% of the mean size) in rev-vdW-DF2, 0.50 (55%) in r²SCAN+rVV10, 0.35 (39%) in optB88-vdW and 0.16 (18%) in RPBE. On average rev-vdW-DF2 put the 7 from the gas 0.56 eV (77%) too low, the 5 splittings on the surface 0.29 eV (31%) too low and the 3 recombinations 0.28 eV (22%) too high. In rev-vdW-DF2, 29 differences between them of over 0.2 eV (0.87 on average) were 58% off, and 86% had the right sign. So rev-vdW-DF2 missed our pass mark (0.2 eV and 25%, with differences under 50% off and 85% right in sign). RPBE met it. Trends between faces are barely tested. No measured case had a halogen, a precursor or a large ligand, or was on Mo or a silicide.", "A random 162 steps were searched again on PET-MAD alone, about three times as hard and from another seed. In rev-vdW-DF2 its top was over 0.1 eV lower (about 14% of a typical barrier) in 24, and that much higher in 11. Only 10 of the lower ones were converged saddles that lead to the products, and those were at most 0.5 eV lower.", "As a test of the program alone, VASP made r²SCAN+rVV10 single points on the same structures for 1099 steps of smaller fragments without spin. Its barriers differed from our DFT code's by a mean 0.004 eV (0.6% of their mean size), and by at most 0.03."], "outcome": "The top is a saddle that was converged on DFT's forces, with a negative curvature along its mode. DFT relaxations from its two sides gave the structures before and after it. Those could stop at 0.05 eV/Å, so either may be a shelf and no true minimum.", "top_above_the_reactants_eV": {"rev-vdW-DF2": 1.81, "r²SCAN+rVV10": 1.79, "optB88-vdW": 1.91, "RPBE": 1.85, "range": "0.12 eV, 7% of their mean size (0.12 eV without RPBE)"}, "reaction_energy_eV": {"rev-vdW-DF2": -0.4, "r²SCAN+rVV10": -0.52, "optB88-vdW": -0.41, "RPBE": -0.38, "range": "0.14 eV, 33% of their mean size (0.12 eV without RPBE)", "signs": "agree"}, "rates": {"about": "By transition-state theory, at kT/h over the highest in free energy of the top and the two sides, with no tunnelling, diffusion or count of equivalent paths. Where two fragments meet, a constant is per site, and is to be multiplied by both coverages. The adsorbate's atoms vibrate harmonically on a rigid slab, with imaginary modes and those under 50 cm⁻¹ raised to that, which understates the entropy of what is loosely bound.", "°C": [200, 300, 400], "forward": {"rev-vdW-DF2_zero_point_change_to_the_top_eV": -0.17, "rev-vdW-DF2_prefactor_over_the_top_at_300_°C_per_s": "3.9e+12", "log10_rate_constant_per_s": {"rev-vdW-DF2": [-5.0, -1.9, 0.3], "r²SCAN+rVV10": [-4.8, -1.7, 0.5], "optB88-vdW": [-6.0, -2.7, -0.4], "RPBE": [-5.4, -2.2, 0.0], "range": [1.2, 1.0, 0.9], "range_without_RPBE": [1.2, 1.0, 0.9]}}, "backward": {"rev-vdW-DF2_zero_point_change_to_the_top_eV": -0.06, "rev-vdW-DF2_prefactor_over_the_top_at_300_°C_per_s": "1.9e+13", "log10_rate_constant_per_s": {"rev-vdW-DF2": [-9.7, -5.7, -2.8], "r²SCAN+rVV10": [-10.7, -6.5, -3.5], "optB88-vdW": [-10.8, -6.6, -3.6], "RPBE": [-9.9, -5.8, -2.9], "range": [1.1, 0.9, 0.8], "range_without_RPBE": [1.1, 0.9, 0.8]}}}, "in_rev-vdW-DF2": {"apart": {"(CH3)3CN*": "N to 1 Mo and 2 Si", "CH3C(CH2)(CH3)N*": "C to 1 Si; N to 1 Mo and 2 Si", "H*": "H to 1 Si"}, "along_the_path": {"before": {"eV_against_the_top_on_the_structures_mesh": -1.86, "parting_C10–H11_Å": 1.1, "bonded": "N to 1 Mo and 2 Si"}, "top": {"eV_against_the_top_on_the_structures_mesh": 0.0, "parting_C10–H11_Å": 1.47, "bonded": "C to 1 Si; H to 1 Mo and 1 Si; N to 1 Mo and 2 Si"}, "after": {"eV_against_the_top_on_the_structures_mesh": -1.77, "parting_C10–H11_Å": 2.73, "bonded": "C to 1 Si; H to 1 Mo and 1 Si; N to 1 Mo and 2 Si"}}, "at_the_top": {"bonds_to_the_slab_Å": {"C10–Si(s)": [2.31], "H11–Si(s)": [1.64], "H11–Mo(s)": [2.13], "N14–Si(s)": [1.82, 1.86], "N14–Mo(s)": [2.27]}, "own_bonds_Å": {"C1–C5": 1.53, "C5–C6": 1.53, "C5–C10": 1.54, "C5–N14": 1.55}, "bader_charge_e": -1.8, "bader_charges_e": {"C1": 0.02, "C5": 0.29, "C6": 0.01, "C10": -0.28, "N14": -1.72}, "work_function_eV": {"clean": 4.58, "with_it": 3.86}, "d_band_centre_of_the_bonded_atoms_when_clean_eV": -0.28, "largest_move_of_a_slab_atom_Å": 0.68, "wavenumbers_cm-1": "1356i 47 105 141 227 265 284 298 343 376 392 507 559 581 635 765 776 875 913 943 981 1010 1030 1105 1179 1215 1345 1363 1383 1423 1431 1442 1449 1611 2926 2929 2950 2996 2999 3005 3010 3041", "structure_Å": "C1 0.00 0.00 2.71; H2 0.63 0.90 2.71; H3 -0.95 0.24 2.20; H4 -0.23 -0.27 3.75; C5 0.73 -1.16 2.02; C6 2.00 -1.51 2.79; H7 2.54 -2.34 2.32; H8 1.74 -1.81 3.82; H9 2.68 -0.64 2.86; C10 -0.17 -2.41 1.96; H11 0.55 -2.81 0.74; H12 -1.24 -2.15 2.04; H13 0.09 -3.18 2.69; N14 1.14 -0.68 0.60; Si(s) -0.78 -3.30 -0.08; Mo(s) 1.15 -2.10 -1.18; Si(s) 0.22 0.52 -0.42; Si(s) 2.91 -0.58 0.04"}}, "doubts": ["Some of these results are doubtful; see the notes after them."], "notes_on_the_results": {"doubts": ["CH3C(CH2)(CH3)N* moves an atom of the slab by 0.76 Å, so it doesn't simply lie on the face as that was cut."]}, "run_times": ["a search for a fragment's poses with the learned potential PET-MAD (98 atoms): 935 s on 16 vCPUs (Intel Xeon).", "a search for a step's saddles with the learned potential PET-MAD (98 atoms): 1,404 s on 16 vCPUs (AMD EPYC).", "rev-vdW-DF2 search for a saddle and its ends in our DFT code, with the learned potential PET-MAD choosing the steps, 2 runs (98 atoms): 527 to 1,015 s each on 16 vCPUs (AMD EPYC).", "rev-vdW-DF2 relaxation of a slab in our DFT code (84 atoms): 23 s on 16 vCPUs (AMD EPYC).", "rev-vdW-DF2 single point on a slab in our DFT code, with a search for lower electronic states, 3 runs (84 to 98 atoms): 16 to 207 s each on 16 vCPUs (AMD EPYC).", "r²SCAN+rVV10 single point on a slab in our DFT code, with a search for lower electronic states, 2 runs (84 to 98 atoms): 92 to 168 s each on 16 vCPUs (AMD EPYC).", "optB88-vdW single point on a slab in our DFT code, with a search for lower electronic states, 2 runs (84 to 98 atoms): 29 to 58 s each on 16 vCPUs (AMD EPYC, Intel Xeon).", "RPBE single point on a slab in our DFT code, with a search for lower electronic states, 2 runs (84 to 98 atoms): 28 to 41 s each on 16 vCPUs (AMD EPYC).", "searches for saddles and their ends with a learned potential, and not DFT (98 atoms): 9 s on one shared H100.", "rev-vdW-DF2 force constants of an adsorbate by finite differences in our DFT code, 3 runs (98 atoms): 442 to 994 s each on 16 vCPUs (AMD EPYC, Intel Xeon)."]}